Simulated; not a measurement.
{"series": "Permittivity and gap: rutile TiO₂ with 1 Be for Ti and 2 M for Ti in 16 formula units, in the lowest arrangement found, stress-free", "what_changes": "M", "about": "These values are gathered from the members' own records, and the series may have further members that aren't given here. A pair of members is compared in the methods that have both. The methods disagree on it if two put it in opposite orders, each by more than any stated margin, and it's otherwise too close to tell if one is within that margin. Signs are counted likewise. A percentage is null where the mean size is within the margin. Agreement between methods doesn't show that they're right.", "quantities": [{"quantity": "1000 over the mean static permittivity", "methods_and_checks": ["DFT in VASP at 0 K, in small ordered cells, from structures that the learned potential PET-MAD proposed. Each functional has its own relaxations. A ferroelectric cell's permittivity is that of one frozen domain. So a dopant or strain that makes it more polar can lower it here, and yet raise it at room temperature, by bringing the Curie point nearer. No such permittivity has a check against measurements. Of the checks against measurements that bear on such cells, r²SCAN+rVV10 passed 1 and missed 3, as the members' records say. It missed the check of changes with doping and alloying. A doped cell is one arrangement in one shape of cell, either of which can decide the sign of a change. Undoped rutile TiO₂ is much too soft here. Its permittivity in r²SCAN+rVV10 is about 270 along a and 440 along c, against a measured 90 and 167 at room temperature, and 115 and 251 at 4 K (Samara and Peercy). So it probably turns polar too readily with strain or dopants. In PBEsol even the stress-free crystal distorts, by its vibration at (½, ½, ¼), which the real one doesn't."], "members": [{"member": "Sb", "note": "By formal charges, its ions' shifts give a polarisation in µC/cm² of 10.9 in r²SCAN+rVV10, 9.9 in PBEsol and 11.9 in the LDA. Its own record lists a doubt.", "r²SCAN+rVV10": 9.3, "PBEsol": 7.4, "LDA": 10.0}, {"member": "Ta", "note": "By formal charges, its ions' shifts give a polarisation in µC/cm² of 14 in r²SCAN+rVV10, 13.1 in PBEsol and 14.5 in the LDA. Its own record lists a doubt.", "r²SCAN+rVV10": 7.4, "PBEsol": 5.6, "LDA": 8.0}], "agreement": {"margin": 0.3, "all methods": {"on_each_member's_sign": {"agree": 2, "disagree": 0}, "on_each_pair's_order": {"agree": 1, "disagree": 0}}, "PBEsol against r²SCAN+rVV10": {"on_each_member's_sign": {"agree": 2, "disagree": 0}, "on_each_pair's_order": {"agree": 1, "disagree": 0}, "mean_difference": -1.85, "mean_absolute_difference_as_percent_of_the_mean_size": 22.2, "mean_absolute_difference_in_changes_between_members_as_percent_of_their_mean_size": 5.3}, "LDA against r²SCAN+rVV10": {"on_each_member's_sign": {"agree": 2, "disagree": 0}, "on_each_pair's_order": {"agree": 1, "disagree": 0}, "mean_difference": 0.65, "mean_absolute_difference_as_percent_of_the_mean_size": 7.8, "mean_absolute_difference_in_changes_between_members_as_percent_of_their_mean_size": 5.3}}}, {"quantity": "the permittivity between fields of ±1 MV/cm along the most polarisable axis", "methods_and_checks": ["DFT in VASP at 0 K, in small ordered cells, from structures that the learned potential PET-MAD proposed. Each functional has its own relaxations. Of the checks against measurements that bear on such cells, r²SCAN+rVV10 passed none and missed 1, as the members' records say. A doped cell is one arrangement in one shape of cell, either of which can decide the sign of a change."], "members": [{"member": "Sb", "note": "Its own record lists a doubt.", "r²SCAN+rVV10": 128.0, "PBEsol": 160.0, "LDA": 121.0}, {"member": "Ta", "note": "Its own record lists a doubt.", "r²SCAN+rVV10": 162.0, "PBEsol": 210.0, "LDA": 156.0}], "agreement": {"margin": 4.7, "all methods": {"on_each_member's_sign": {"agree": 2, "disagree": 0}, "on_each_pair's_order": {"agree": 1, "disagree": 0}}, "PBEsol against r²SCAN+rVV10": {"on_each_member's_sign": {"agree": 2, "disagree": 0}, "on_each_pair's_order": {"agree": 1, "disagree": 0}, "mean_difference": 40.0, "mean_absolute_difference_as_percent_of_the_mean_size": 27.6, "mean_absolute_difference_in_changes_between_members_as_percent_of_their_mean_size": 47.1}, "LDA against r²SCAN+rVV10": {"on_each_member's_sign": {"agree": 2, "disagree": 0}, "on_each_pair's_order": {"agree": 1, "disagree": 0}, "mean_difference": -6.5, "mean_absolute_difference_as_percent_of_the_mean_size": 4.5, "mean_absolute_difference_in_changes_between_members_as_percent_of_their_mean_size": 2.9}}}, {"quantity": "the gap, in eV", "methods_and_checks": ["DFT in VASP at 0 K, in small ordered cells, from structures that the learned potential PET-MAD proposed. Each functional has its own relaxations, but for the hybrids and any G₀W₀, which are on the r²SCAN+rVV10 structures. Of the checks against measurements that bear on such cells, HSE06 passed 1 and missed none, as the members' records say. A doped cell is one arrangement in one shape of cell, either of which can decide the sign of a change."], "members": [{"member": "Sb", "note": "Its own record lists a doubt.", "r²SCAN+rVV10": 2.38, "PBEsol": 2.0, "LDA": 1.97, "HSE06": 3.57, "dielectric-dependent hybrid": 3.37}, {"member": "Ta", "note": "Its own record lists a doubt.", "r²SCAN+rVV10": 2.35, "PBEsol": 2.01, "LDA": 1.97, "HSE06": 3.55, "dielectric-dependent hybrid": 3.29}], "agreement": {"margin": 0.02, "all methods": {"on_each_member's_sign": {"agree": 2, "disagree": 0}, "on_each_pair's_order": {"agree": 0, "disagree": 0, "too_close_to_tell": 1}}, "PBEsol against r²SCAN+rVV10": {"on_each_member's_sign": {"agree": 2, "disagree": 0}, "on_each_pair's_order": {"agree": 0, "disagree": 0, "too_close_to_tell": 1}, "mean_difference": -0.36, "mean_absolute_difference_as_percent_of_the_mean_size": 15.2, "mean_absolute_difference_in_changes_between_members_as_percent_of_their_mean_size": 133.3}, "LDA against r²SCAN+rVV10": {"on_each_member's_sign": {"agree": 2, "disagree": 0}, "on_each_pair's_order": {"agree": 0, "disagree": 0, "too_close_to_tell": 1}, "mean_difference": -0.395, "mean_absolute_difference_as_percent_of_the_mean_size": 16.7, "mean_absolute_difference_in_changes_between_members_as_percent_of_their_mean_size": 100.0}, "HSE06 against r²SCAN+rVV10": {"on_each_member's_sign": {"agree": 2, "disagree": 0}, "on_each_pair's_order": {"agree": 0, "disagree": 0, "too_close_to_tell": 1}, "mean_difference": 1.19, "mean_absolute_difference_as_percent_of_the_mean_size": 50.5, "mean_absolute_difference_in_changes_between_members_as_percent_of_their_mean_size": 33.3}, "dielectric-dependent hybrid against r²SCAN+rVV10": {"on_each_member's_sign": {"agree": 2, "disagree": 0}, "on_each_pair's_order": {"agree": 1, "disagree": 0}, "mean_difference": 0.965, "mean_absolute_difference_as_percent_of_the_mean_size": 40.8, "mean_absolute_difference_in_changes_between_members_as_percent_of_their_mean_size": 166.7}}}]}